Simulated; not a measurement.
{"formula": "YScV2O8", "space_group": "I-4m2", "property": "elastic stiffness", "method": {"name": "r²SCAN, from the stresses under strains of about 1% with the atoms relaxed, at 0 K", "program": "dft", "known_error": "In our tests of r²SCAN on semiconductors and insulators without moments, the bulk modulus was typically 6% from the measured one (167 crystals), and the shear modulus 4%, mostly too high (57)."}, "notes": ["The constants are the independent ones, in Voigt's notation, with x along a and y in the plane of a and b.", "The first three moduli are a polycrystal's, as Hill's means of Reuss's and Voigt's bounds, and they give the sound speeds and the Debye temperature. The hydrostatic bulk modulus is a single crystal's, in the limit of zero pressure. The minimum conductivity is Cahill's estimate of what vibrations alone would carry in the same solid fully disordered, at high temperature, and isn't the crystal's.", "An elastically stable crystal can still have unstable vibrations.", "The remaining notes are on the crystal's structure and ground state.", "In our tests on thirteen oxides of pentavalent V, the gap in r²SCAN was from 13% narrower than the measured one to 30% wider, and more often wider."], "structure": {"cell": {"a": 6.968, "c": 6.186}, "sites": [["Y", "2a", 0, 0, 0], ["Sc", "2c", 0, 0.5, 0.25], ["V", "2b", 0, 0, 0.5], ["V", "2d", 0, 0.5, 0.75], ["O", "8i", 0.1923, 0, 0.6717], ["O", "8i", 0.3169, 0, 0.0685]], "relaxed_in": "r²SCAN", "starting_structure": "a calculated one, made by putting other elements into a structure from the Materials Project or the Crystallography Open Database and relaxing it with the learned potential PET-OMat"}, "values": {"bulk_modulus_GPa": 149, "shear_modulus_GPa": 54.1, "young_modulus_GPa": 145, "poisson_ratio": 0.34, "elastically_stable": true, "elastic_constants_GPa": {"C11": 258, "C12": 64.1, "C13": 97.6, "C33": 321, "C44": 44.5, "C66": 24.6}, "density_g_per_cm3": 4.02, "hydrostatic_bulk_modulus_GPa": 147, "bulk_modulus_bounds_GPa": [147, 151], "shear_modulus_bounds_GPa": [46.9, 61.3], "universal_anisotropy_index": 1.6, "bulk_over_shear_modulus": 2.75, "young_moduli_along_x_y_z_GPa": [223, 223, 262], "linear_compressibilities_along_x_y_z_per_TPa": [2.65, 2.65, 1.51], "longitudinal_sound_speed_km_per_s": 7.41, "transverse_sound_speed_km_per_s": 3.67, "mean_sound_speed_km_per_s": 4.12, "debye_temperature_K": 528, "minimum_lattice_thermal_conductivity_W_per_m_K": 1.5}, "ground_state": {"method": "r²SCAN", "program": "dft", "energy_above_hull_meV_per_atom": 17, "magnetic_order": "none"}, "run_times": {"this_property": ["r²SCAN relaxation in a fixed cell for the elastic constants, 2 runs (12 atoms, 5×5×5 k-mesh): 9 s (5 steps) and 16 s (6 steps) on 16 vCPUs (AMD EPYC).", "r²SCAN relaxation in a fixed cell for the elastic constants, 3 runs (12 atoms, 5×5×5 k-mesh): from 5 s (1 step) to 21 s (4 steps) on 4 vCPUs, summing to 42 s.", "Together these used 9.5 vCPU-minutes."]}}